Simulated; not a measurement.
{"formula": "C6H6LiNO4", "space_group": "P2_1/c", "property": "lattice thermal conductivity", "of": {"temperature_K": 600}, "method": {"name": "the phonons' Boltzmann equation with three-phonon, four-phonon and isotope scattering, and wave-like tunnelling between branches, on forces from r²SCAN+rVV10", "program": "The DFT code, phono3py 4.13 and FourPhonon 1.3, with our own scripts for the force constants", "known_error": "In our tests near 300 K, some in PBEsol, crystals that were too anharmonic for this method or had imaginary modes came out at 0.3 to 4 times the measured value."}, "notes": ["An element's sites are numbered in the order in which the structure lists them.", "Wavevectors q are in the reciprocal axes of the conventional cell.", "The remaining notes are on the crystal's structure and ground state.", "The gap in r²SCAN+rVV10 is typically 20 to 30% too narrow, by our tests."], "caution": "Some of these results are doubtful; see the notes after them.", "values": {"conductivity_W_per_m_K": null}, "structure": {"cell": {"a": 8.541, "b": 9.93, "c": 7.865, "beta": 89.1}, "sites": [["Li", "4e", 0.0888, 0.1005, 0.0591], ["C", "4e", 0.0506, 0.6518, 0.772], ["C", "4e", 0.1701, 0.6086, 0.8992], ["C", "4e", 0.1883, 0.0268, 0.4401], ["C", "4e", 0.2618, 0.7024, 0.9841], ["C", "4e", 0.2903, 0.0648, 0.5645], ["C", "4e", 0.367, 0.6607, 0.1042], ["O", "4e", 0.0116, 0.2355, 0.2064], ["O", "4e", 0.0201, 0.571, 0.6532], ["O", "4e", 0.3139, 0.1107, 0.0375], ["O", "4e", 0.4735, 0.012, 0.7635], ["N", "4e", 0.3778, 0.5283, 0.1453], ["H", "4e", 0.1204, 0.1044, 0.3779], ["H", "4e", 0.2509, 0.6908, 0.4584], ["H", "4e", 0.3079, 0.168, 0.6039], ["H", "4e", 0.3669, 0.0817, 0.9319], ["H", "4e", 0.383, 0.077, 0.1262], ["H", "4e", 0.4427, 0.7276, 0.1739]], "relaxed_in": "r²SCAN+rVV10", "starting_structure": "a measured one from the Crystallography Open Database"}, "ground_state": {"method": "r²SCAN+rVV10", "program": "dft", "energy_above_hull_meV_per_atom": 256, "magnetic_order": "none"}, "notes_on_the_results": {"notes": ["The conductivity isn't settled, since the calculation gives its phonons a mean width of 25.8% of their frequencies, counting none as over 100%, which is too wide for the method, whose limit is 8%. That width may be the method's error, since the crystal has stiff bonds, with phonons up to 3460 cm⁻¹, and where such bonds swing, as in a molecular ion, this method can overstate four-phonon scattering. Without four-phonon scattering, whose calculated rates are unsure once they are so high, the mean width would be 4.5%. The fitted force constants give no imaginary phonon.", "Much of the heat would pass by tunnelling between modes, which this method overestimates in a crystal of weakly bound layers, chains or molecules. The solution itself came to 1.90 W/(m K), as a mean over directions. That and the figures below may be far off, and count as no values. In our tests, crystals that were too anharmonic mostly came out at 0.4 to 0.9 times their measured conductivities, but CuI at 4 times. The force constants were fitted to the forces in 70 randomly displaced supercells, with Born charges found by perturbation theory with r²SCAN.", "By direction, the solution came to 1.36 W/(m K) along a, 2.47 along b and 1.88 along c, and its principal values are 0.75, 2.46 and 2.47. The lowest lies 36° from the normal to b and c. The lowest isn't settled, since much of it is tunnelling between modes, which this method overestimates across weakly bound layers or chains.", "The heat capacity is 2.97 MJ/(m³ K). In displacements as large as classical thermal motion's, the cubic forces are 18% of the harmonic ones. The strongest bonds set that figure, which says little of a loosely held atom. Over all the modes, most of which carry little heat, the phonons' widths are on average 25.8% of their frequencies, and would be 4.5% without four-phonon scattering. Four-phonon collisions make 54% of the scattering of those that carry the heat.", "Half of the heat is carried by phonons below 61 cm⁻¹, and nine tenths below 309, in a spectrum that reaches 3460 and whose widest gap runs from 1711 to 3144. Half is carried by free paths of over 0.56 nm, in modes that hold 1.5% of the heat capacity. Half is carried by phonons that are faster than 1.7 km/s, and half by those that live longer than 0.40 ps. These medians follow whichever modes still carry the heat, so more scattering can raise them.", "By frequency, in steps of 50 cm⁻¹ from zero, the shares of the heat are 42, 24, 6, 7, 9, 1, 1, 2, 1 and 2%, with 4% above 500. By branch, counted from the lowest at each wavevector, the first 6 carry 20, 15, 7, 2, 6 and 1%, and the other 210 together 49%.", "These are the 8 modes with the largest shares of the heat on this mesh of 45 wavevectors, each with its number of equivalent wavevectors, its frequency, speed and lifetime, and their joint share: branch 2 at q = (0, 1/3, 0), ×2, 25 cm⁻¹, 2.2 km/s, 2.9 ps, 8.1%; branch 1 at q = (0, 0, 1/5), ×2, 20 cm⁻¹, 2.4 km/s, 3.0 ps, 6.4%; branch 5 at q = (0, 0, 1/5), ×2, 53 cm⁻¹, 3.4 km/s, 1.0 ps, 3.7%; branch 1 at q = (1/3, 0, 1/5), ×2, 32 cm⁻¹, 2.5 km/s, 1.1 ps, 3.5%; branch 3 at q = (1/3, 0, 0), ×2, 49 cm⁻¹, 2.7 km/s, 0.65 ps, 3.2%; branch 2 at q = (0, 0, 1/5), ×2, 21 cm⁻¹, 2.1 km/s, 1.9 ps, 3.0%; branch 1 at q = (1/3, 0, 0), ×2, 26 cm⁻¹, 1.5 km/s, 1.8 ps, 2.9%; branch 1 at q = (0, 1/3, 0), ×2, 24 cm⁻¹, 2.1 km/s, 0.87 ps, 2.2%. The modes nearest Γ also stand for the longer waves that the mesh misses, so their shares, and those of the lowest frequencies, depend on the mesh. The four-phonon rates are sampled at random, so the lifetime and share of a mode that is scattered mostly that way can be far off.", "It would be 13% higher without four-phonon scattering, the same with one isotope of each element, and the same by relaxation times, which treat every collision as resisting the flow. Tunnelling between modes gives 95% of it, or 1.8 W/(m K), which is left out of the shares of the heat above. In grains of 100 nm, whose walls scatter every phonon, it is 1.89 W/(m K), or 99% as much. That includes 1.8 W/(m K) of tunnelling, which was calculated again with the walls' scattering added to the modes' widths. Of the heat in those grains, tunnelling aside, half is carried below 64 cm⁻¹ and nine tenths below 312, and the lowest three branches carry 41%. Tunnelling isn't calculated again for the mean values without four-phonon scattering and with one isotope of each element, but is held at 1.8 W/(m K).", "By the fitted force constants, the lowest optical mode at Γ is 40 cm⁻¹, with 46% of its kinetic energy on C (12% on C6 and 12% on C4), 36% on O (21% on O4) and 11% on N; and the lowest mode of the waves that double the cell, at q = (1/2, 0, 0), is 31 cm⁻¹, moving the atoms mostly along b, with 44% of its kinetic energy on O (20% on O2 and 19% on O1) and 43% on C (12% on C1). Under 40 cm⁻¹ the fit can be off by tens of cm⁻¹, and can hide a weak instability. A mode can be low because its atoms are heavy, so these shares needn't show which atom is held most loosely.", "At 600 K its phonons are strongly damped. Heat then also shifts their frequencies, which is left out, and can change the value by a third or more. The widths and the four-phonon share may be too high, and the conductivity too low, since the crystal has stiff bonds, with phonons up to 3460 cm⁻¹, and where such bonds swing, as in a molecular ion, this method can overstate four-phonon scattering. Hydrogen's zero-point motion is large, and its effect on the force constants is left out. In our test, r²SCAN gave LiH 1.5 times its measured conductivity, and NaH 3 times a pressed pellet's.", "In its harmonic spectrum, by frozen waves, a mode at Γ or on the zone's boundary is too soft, beside the calculation's noise, to be sure of its frequency or that it's real."]}, "run_times": {"this_property": ["Drawing of randomly displaced supercells: 23 s on 4 vCPUs (AMD EPYC).", "r²SCAN+rVV10 single point, 74 runs: from 7 s (216 atoms, 2 k-points) to 1.7 min (360 atoms, 4 k-points) on 16 vCPUs, summing to 33 min.", "r²SCAN DFPT permittivity and Born charges with their ground state (72 atoms, 16 k-points, further k-points of its own for the field's response): 46 s on 16 vCPUs (Intel Xeon).", "phono3py and FourPhonon, phonon Boltzmann transport with three-phonon scattering and randomly sampled four-phonon processes, after a fit of force constants to given forces (72 atoms, 45 three-phonon q-points): 52 min on 32 vCPUs (AMD EPYC).", "Together these used 37 vCPU-hours."]}}